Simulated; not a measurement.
{"formula": "Y(SeO3)F", "space_group": "P2_1/c", "property": "electric field gradients and quadrupole couplings", "method": {"name": "r²SCAN", "program": "dft", "known_error": "In our tests on 74 crystals, 83 quadrupole couplings of various elements lay typically 10% from the measured ones, and within 25% four times in five, though small ones can be far off."}, "notes": ["The gradients are for atoms at rest. Vzz is the tensor's principal value of largest size. A coupling is the size of eQVzz/h, for the isotope's tabulated quadrupole moment Q (Stone, IAEA, INDC(NDS)-0833, 2021). A site's number counts its element's sites in the structure's order.", "The remaining notes are on the crystal's structure and ground state.", "The gap in r²SCAN is typically 20 to 30% too narrow, by our tests."], "caution": "Some of these results are doubtful; see the notes after them.", "values": {"sites": {"Y": {"Vzz_1e21_V_per_m2": -3.96, "asymmetry": 0.83}, "Se": {"Vzz_1e21_V_per_m2": -36.3, "asymmetry": 0.19}, "O1": {"Vzz_1e21_V_per_m2": 12.8, "asymmetry": 0.1, "Vzz_axis": "towards a neighbouring Se", "isotope": "17O", "quadrupole_coupling_size_MHz": 7.95, "highest_NQR_line_MHz": 2.38}, "O2": {"Vzz_1e21_V_per_m2": 13.6, "asymmetry": 0.3, "Vzz_axis": "towards a neighbouring Se", "isotope": "17O", "quadrupole_coupling_size_MHz": 8.39, "highest_NQR_line_MHz": 2.47}, "O3": {"Vzz_1e21_V_per_m2": 12.9, "asymmetry": 0.19, "Vzz_axis": "towards a neighbouring Se", "isotope": "17O", "quadrupole_coupling_size_MHz": 7.99, "highest_NQR_line_MHz": 2.38}, "F": {"Vzz_1e21_V_per_m2": 3.47, "asymmetry": 0.54}}}, "structure": {"cell": {"a": 6.589, "b": 6.911, "c": 7.193, "beta": 98.97}, "sites": [["Y", "4e", 0.1407, 0.1399, 0.324], ["Se", "4e", 0.3522, 0.6181, 0.2893], ["O", "4e", 0.1761, 0.032, 0.6495], ["O", "4e", 0.1781, 0.6957, 0.7804], ["O", "4e", 0.488, 0.1848, 0.3602], ["F", "4e", 0.166, 0.1167, 0.0241]], "relaxed_in": "r²SCAN", "starting_structure": "a calculated one from the Materials Project"}, "ground_state": {"method": "r²SCAN", "program": "dft", "energy_above_hull_meV_per_atom": 3, "magnetic_order": "none"}, "notes_on_the_results": {"notes": ["By Löwdin's projections, O1's p orbital along the axis of Vzz holds 1.42 electrons, and the two across it 1.78 each on average; O2's p orbital along the axis of Vzz holds 1.41 electrons, and the two across it 1.79 each on average; O3's p orbital along the axis of Vzz holds 1.41 electrons, and the two across it 1.78 each on average. These counts move charge from anions to cations, so they compare only between sites with like neighbours, and to about 0.03 electron. In our tests such counts followed large changes of a gradient, but not always those of about 10%.", "Where the asymmetry is near 1, Vzz's sign and axis say little."]}, "run_times": {"this_property": ["r²SCAN single point with electric field gradients (24 atoms, 126 k-points): 10 s on 16 vCPUs (AMD EPYC).", "r²SCAN single point (24 atoms, 126 k-points): 15 s on 16 vCPUs (AMD EPYC).", "Together these used 6.7 vCPU-minutes."]}}